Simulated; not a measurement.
{"formula": "Y3MoO7", "space_group": "C222_1", "property": "Bader charges", "method": {"name": "r²SCAN+U (U = 2.7 eV on Mo), with Bader's analysis of the density", "program": "our DFT code", "known_error": "In our tests on over 100 crystals, our DFT code's and VASP's mean charges of an element differed by 0.01 e in the median, and by about 0.3 e at most, in perchlorates, where our DFT code's match a calculation with all the electrons."}, "notes": ["Sites are numbered by element in the order of the structure's list, and are given only where an element's atoms differ by 0.05 e or more.", "A Bader charge is not an oxidation state: in a salt it's usually smaller, and in an alloy it also counts how the atoms share the space.", "Our own script averages the atoms' charges, and gives any maximum of the density on a bond between two like atoms of a non-metal or metalloid to those atoms.", "The remaining notes are on the crystal's structure and ground state.", "The gap in r²SCAN+U may be too narrow, but a U on Mo or W can also open a gap in a crystal that is really a metal.", "r²SCAN+U can choose the wrong magnetic order, or give one to a crystal that really has none.", "A U can give moments to a compound with one d electron that really has none, as it does the metal SrVO₃, and VO₂, whose ions really pair."], "caution": "The crystal's structure or ground state is in some doubt; see the notes after the results.", "structure": {"cell": {"a": 7.443, "b": 10.436, "c": 7.407}, "sites": [["Y", "4a", 0.0246, 0, 0], ["Y", "8c", 0.2321, 0.2675, 0.7545], ["Mo", "4a", 0.5017, 0, 0], ["O", "4b", 0, 0.1307, 0.25], ["O", "4b", 0, 0.5727, 0.25], ["O", "4b", 0, 0.8631, 0.25], ["O", "8c", 0.1873, 0.375, 0.0353], ["O", "8c", 0.2027, 0.3783, 0.4737]], "relaxed_in": "r²SCAN+U (U = 2.7 eV on Mo)", "starting_structure": "a calculated one from the Alexandria database"}, "values": {"mean_charges_e": {"Y": 2.25, "Mo": 2.7, "O": -1.35}, "charges_of_unlike_sites_e": {"O1": -1.47, "O2": -1.28, "O3": -1.44, "O4": -1.29, "O5": -1.34}, "mean_basin_volumes_Å3": {"Y": 12.4, "Mo": 9.6, "O": 13.9}}, "ground_state": {"method": "r²SCAN+U", "program": "our DFT code", "energy_above_hull_meV_per_atom": 1, "magnetic_order": "ferromagnetic", "kind_of_order_is_decided_in_this_method": false}, "notes_on_the_results": {"notes": ["The remaining notes are on the crystal's structure and ground state.", "The magnetic order is undecided, since the lowest states are too close to rank with confidence.", "The gap depends on the order: in r²SCAN+U and on the same k-points, another state, with opposed spins and no net moment, has a gap that is 0.17 eV wider."]}, "run_times": {"this_property": ["Our DFT code, r²SCAN+U single point with Bader charges (22 atoms, 192 k-points, spin-polarised): 43 s on 16 vCPUs (AMD EPYC)."]}}